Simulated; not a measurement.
{"formula": "Cr2WO6", "space_group": "P4_2/mnm", "property": "dielectric response", "method": {"name": "PBEsol+U (U = 2.8 eV on Cr and 6.2 eV on W) perturbation theory, at 0 K, in its magnetic order", "program": "dft", "known_error": "In our tests of PBEsol on magnetic insulators, nearly all with a U, the electronic permittivity was typically 17% above the measured one (17 crystals, whose mean errors ran from 5 to 40%), and the static one typically 15% off, mostly too high, and at worst by about 43% (19, many measured at room temperature)."}, "notes": ["The indices and the reflectance, at normal incidence, hold well below the gap and above the vibrations, and the polarisability is by Clausius and Mossotti's relation. A single permittivity is a mean over directions, and the single index and the reflectance follow from the mean electronic permittivity. The principal indices are listed lowest first, and the birefringence is their spread.", "Tensors have x along a and y in the plane of a and b, and a Born tensor is that of the atom at its site's listed position, with a row for each direction of the field. An element's sites are numbered in the structure's order.", "The listed frequencies are harmonic, at Γ and transverse, with each degenerate set given once. Stability away from Γ wasn't calculated.", "The values leave out spin–orbit coupling.", "The remaining notes are on the crystal's structure and ground state.", "In our tests on oxides, the gap in r²SCAN with a U missed measured ones by 0.5 eV on average, and was about as often too wide as too narrow.", "r²SCAN+U can choose the wrong magnetic order, or give one to a crystal that really has none."], "caution": "Some of these results are doubtful; see the notes after them.", "values": {"static_permittivity": 17.8, "electronic_permittivity": 6.9, "ionic_permittivity": 11.0, "refractive_index": 2.63, "principal_refractive_indices": [2.583, 2.583, 2.71], "birefringence": 0.127, "reflectance_below_the_gap": 0.201, "electronic_polarisability_Å3_per_formula_unit": 14.7, "static_permittivity_tensor": [[17.2, 0, 0], [0, 17.2, 0], [0, 0, 19.1]], "electronic_permittivity_tensor": [[6.67, 0, 0], [0, 6.67, 0], [0, 0, 7.35]], "born_charges_e": [{"site": "Cr", "mean": 3.45, "tensor": [[3.28, 0.59, 0], [0.59, 3.28, 0], [0, 0, 3.79]]}, {"site": "W", "mean": 8.23, "tensor": [[7.86, 1.02, 0], [1.02, 7.86, 0], [0, 0, 8.95]]}, {"site": "O1", "mean": -2.59, "tensor": [[-2.8, -1.82, 0], [-1.82, -2.8, 0], [0, 0, -2.16]]}, {"site": "O2", "mean": -2.49, "tensor": [[-2.21, -1.17, -0.61], [-1.17, -2.21, -0.61], [-0.38, -0.38, -3.06]]}], "infrared_active_frequencies_cm-1": [97, 244, 285, 301, 334, 357, 449, 460, 537, 540, 607, 693], "permittivity_that_each_adds": [0.06, 1.53, 1.2, 0.62, 0.08, 1.93, 2.5, 0.45, 0.03, 0.35, 2.01, 0.19], "other_optical_frequencies_cm-1": [141, 174, 206, 242, 256, 258, 295, 329, 342, 346, 365, 404, 422, 456, 463, 510, 536, 562, 633, 644, 665, 670, 759, 831, 843], "highest_polar_longitudinal_frequency_cm-1": 781}, "structure": {"cell": {"a": 4.587, "c": 8.892}, "sites": [["Cr", "4e", 0, 0, 0.3351], ["W", "2a", 0, 0, 0], ["O", "4f", 0.2989, 0.2989, 0], ["O", "8j", 0.3048, 0.3048, 0.3396]], "relaxed_in": "r²SCAN+U (U = 1 eV on Cr and 3 eV on W)", "starting_structure": "a measured one from the Crystallography Open Database"}, "ground_state": {"method": "r²SCAN+U", "program": "dft", "energy_above_hull_meV_per_atom": 0, "magnetic_order": "antiferromagnetic"}, "notes_on_the_results": {"notes": ["Perturbation theory here doesn't take r²SCAN+U with spin, so the crystal was relaxed again in PBEsol+U, with a U of 2.8 eV on Cr and 6.2 eV on W. These results are for that crystal, and the structure that is given is the one from which it began. The new cell is 0.4% smaller, and its gap on the k-mesh is 1.74 eV.", "Of the 11.0 that the ions add to the mean permittivity, 2.50 comes from the vibration at 449 cm⁻¹ (kinetic energy 58% O and 42% Cr), 2.01 from that at 607 cm⁻¹ (93% O) and 1.93 from that at 357 cm⁻¹ (56% Cr and 41% O). The lowest vibration that adds 0.1 or more is at 244 cm⁻¹ (48% W, 28% Cr and 23% O), and adds 1.53. The polar vibrations' mean frequency, weighted by what each adds and taken over inverse squares, is 358 cm⁻¹. That leaves out those under 244 cm⁻¹, which together add only 0.06.", "The lowest optical vibration's kinetic energy is 78% W and 13% Cr, and the highest one's 98% O.", "The structure's symmetry forbids piezoelectricity."]}, "run_times": {"this_property": ["PBEsol+U single point, 2 runs (18 atoms, spin-polarised): 26 s (75 k-points) and 67 s (192 k-points) on 4 vCPUs (Intel Xeon).", "PBEsol+U relaxation (18 atoms, 75 k-points, spin-polarised, 5 steps): 99 s on 4 vCPUs (Intel Xeon).", "PBEsol+U single point with band energies (18 atoms, 192 k-points, bands at 59 k-points, spin-polarised): 15 s on 16 vCPUs (AMD EPYC).", "PBEsol+U single point with band energies (18 atoms, 192 k-points, bands at 27 k-points, spin-polarised): 99 s on 4 vCPUs (Intel Xeon).", "PBEsol+U DFPT Γ-point phonons, permittivity and Born charges with their ground state (18 atoms, 72 k-points, 576-point k-mesh for the field's response in a reduced basis, spin-polarised): 9.8 min on 16 vCPUs (AMD EPYC).", "Together these used 3.0 vCPU-hours."]}}